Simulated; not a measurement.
{"formula": "CuNiCr2O8", "space_group": "C2/m", "property": "band gap", "method": {"name": "HSE06, without phonons or spin–orbit coupling", "program": "dft", "known_error": "In our tests on 44 magnetic insulators of 3d metals, HSE06 missed the measured gap, mostly an edge of absorption, by 0.7 eV on average, and was usually too wide."}, "notes": ["Whether the gap is direct is judged in the zone of the magnetic cell, which is twice as large as the crystal's primitive cell and folds its bands.", "HSE06 can hold up moments and open a false gap in a compound that is really a metal, as many with one d electron or a mixed valence are.", "Excitations within a partly filled d shell can absorb light far below this gap.", "The remaining notes are on the crystal's structure and ground state.", "r²SCAN binds monovalent Cu in oxides too weakly against divalent Cu and the metal, by about 0.1 eV for each Cu atom in our test against measurement. So it makes Cu₂O unstable against CuO and Cu, though the real one is stable.", "r²SCAN+U can choose the wrong magnetic order, or give one to a crystal that really has none."], "caution": "The crystal's structure or ground state is in some doubt; see the notes after the results.", "values": {"band_gap_eV": 2.52, "gap_type": "indirect", "least_direct_gap_eV": 2.74, "sizes_of_the_largest_moments_within_atomic_spheres_μB": {"Ni": 1.68, "Cu": 0.76}}, "structure": {"cell": {"a": 8.109, "b": 5.484, "c": 6.305, "beta": 92.02}, "sites": [["Cu", "2a", 0, 0, 0], ["Ni", "2c", 0, 0, 0.5], ["Cr", "4i", 0.354, 0, 0.2566], ["O", "4i", 0.2321, 0, 0.0448], ["O", "4i", 0.244, 0, 0.4637], ["O", "8j", 0.0282, 0.2486, 0.7424]], "relaxed_in": "r²SCAN+U (U = 2.4 eV on Ni and 1 eV on Cr)", "starting_structure": "a calculated one, made by putting other elements into a structure from the Materials Project or the Crystallography Open Database and relaxing it with the learned potential PET-OMat"}, "ground_state": {"method": "r²SCAN+U", "program": "dft", "energy_above_hull_meV_per_atom": 2, "band_gap_eV": 0.52, "magnetic_order": "antiferromagnetic", "kind_of_order_is_decided_in_this_method": false}, "notes_on_the_results": {"notes": ["The remaining notes are on the crystal's structure and ground state.", "The magnetic order is undecided, since the lowest states are too close to rank with confidence.", "The gap depends on the order: in r²SCAN+U and on the same k-points, another state, with a net moment of 1.0 μB per formula unit, has a gap that is 0.10 eV narrower."]}, "run_times": {"this_property": ["HSE06 single point with band energies (24 atoms, 24 k-points, bands at 1 k-point, spin-polarised): 4.0 min on 16 vCPUs (AMD EPYC)."]}}